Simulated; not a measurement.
{"formula": "Ba2YScO5", "space_group": "Cmc2_1", "property": "refractive index and optical absorption", "method": {"name": "r²SCAN by independent particles, moved to HSE06's gap, without excitons, local fields, phonons or spin–orbit coupling", "program": "dft", "known_error": "In our tests on 54 crystals with direct gaps over 1.2 eV, it missed the refractive index measured below the gap by 3% on average, while Abbe numbers were about a quarter too high, and absorption near the edge was often only half the measured."}, "notes": ["Coordinates of k are in the reciprocal axes of the conventional cell.", "The remaining notes are on the crystal's structure and ground state.", "The gap in r²SCAN is typically 20 to 30% too narrow, by our tests."], "values": {"refractive_index_at_long_wavelengths": 1.94, "electronic_permittivity": 3.76, "refractive_index_at_589_nm": 1.98, "refractive_index_at_589_nm_by_polarisation": {"along a": 1.99, "along b": 1.98, "along c": 1.96}, "birefringence_at_long_wavelengths": 0.028, "birefringence_at_589_nm": 0.03, "abbe_number": 37, "onset_of_direct_absorption_at_1_per_μm_eV": 5.06, "onset_above_band_gap_eV": 0.39, "onset_of_direct_absorption_at_10_per_μm_eV": 5.78, "direct_absorption_at_589_nm_per_μm": 0, "efficiency_of_an_ideal_solar_cell_0.5_μm_thick_by_direct_absorption_percent": 0.0}, "structure": {"cell": {"a": 3.592, "b": 14.091, "c": 11.772}, "sites": [["Ba", "4a", 0, 0.0973, 0], ["Ba", "4a", 0, 0.1484, 0.3824], ["Y", "4a", 0, 0.2147, 0.6642], ["Sc", "4a", 0, 0.4754, 0.23], ["O", "4a", 0, 0.0504, 0.6549], ["O", "4a", 0, 0.2772, 0.0373], ["O", "4a", 0, 0.3215, 0.2793], ["O", "4a", 0, 0.375, 0.686], ["O", "4a", 0, 0.4906, 0.8917]], "relaxed_in": "r²SCAN", "starting_structure": "a calculated one from the Alexandria database"}, "ground_state": {"method": "r²SCAN", "program": "dft", "energy_above_hull_meV_per_atom": 56, "magnetic_order": "none"}, "notes_on_the_results": {"notes": ["Every transition is moved up by 0.96 eV, which makes the least direct gap 4.72 eV, as in HSE06. The band gap in HSE06 is 4.67 eV, and without phonons nothing is absorbed between the two.", "The transition across r²SCAN's least direct gap, at the zone-boundary point k = (0, 1, 0), is forbidden or nearly so: its Kane energy 2|p|²/m is under 0.01 eV. The first transition at that point whose mean Kane energy is 1 eV or more lies 2.20 eV higher.", "Direct absorption that is under 1 per μm, but can still matter in a thick piece, begins at the least direct gap of 4.72 eV.", "Some polarisation reaches 1 per μm at 5.02 eV, and at 5.33 eV all of them do, a spread of 0.31 eV. By axis, it is first reached at 5.02 eV along a, 5.33 eV along b and 5.08 eV along c.", "Up to 12 eV, the mean ε₂, smoothed, has a peak of 5.9 at 9.4 eV.", "The onsets share the error of HSE06's gap. In our tests on crystals other than halides to which it gave 4 to 6 eV, HSE06 missed 14 measured band gaps by 0.4 eV on average, nearly always too narrow, and 28 edges of absorption by as much, either way."]}, "run_times": {"this_property": ["HSE06 single point with band energies (18 atoms, 20 k-points, bands at 3 k-points): 21 s on 16 vCPUs (AMD EPYC).", "r²SCAN single point with independent-particle optics, 2 runs (18 atoms, 80 k-points): 83 s (1 k-point for the optics, 74 empty bands) and 11 min (101 empty bands) on 4 vCPUs (AMD EPYC).", "Together these used 54 vCPU-minutes."]}}